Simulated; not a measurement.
{"formula": "Sr2MgIrO6", "space_group": "Fm-3m", "property": "phonon spectrum", "method": {"name": "harmonic phonons by finite displacements in r²SCAN", "program": "Our DFT code for the forces and phonopy 4.13 for the dynamical matrices, with our own scripts for the force constants, their interpolation and the sums", "known_error": "In our tests of r²SCAN, 11 of 136 crystals with a measured structure had an imaginary mode, and in 7 crystals whose lowest mode was at 20i to 73i cm⁻¹, VASP's lay within 9 cm⁻¹ of it. Those tests had phonopy's usual interpolation, and not this one, which hasn't been tested against measurement. It's least sure for the softest sound waves, which it can make too stiff or too soft, above all in layers, chains or molecules."}, "notes": ["The force constants are from frozen waves at 4 distinct wavevectors, on a superlattice that is at least 11 Å across.", "Its magnetic state has less symmetry than its space group, as has any distortion that comes with it, which can split modes, and where it makes two kinds of one named point, the softer is listed.", "The zone's boundary is listed only where a wave doubles the cell.", "A negative frequency is an imaginary one.", "The values leave out spin–orbit coupling.", "The remaining notes are on the crystal's structure and ground state.", "The magnetic orders were compared without spin–orbit coupling, which is strong on Ir, and can change which is lowest.", "r²SCAN can choose the wrong magnetic order, or give one to a crystal that really has none."], "caution": "Some of these results are doubtful; see the notes after them.", "values": {"has_imaginary_modes": true, "most_imaginary_frequency_cm-1": -105, "most_imaginary_at": "Γ", "highest_frequency_cm-1": 815, "optical_frequencies_at_gamma_cm-1": [-105, -101, -101, 117, 117, 117, 124, 124, 124, 257, 257, 271, 323, 323, 330, 368, 368, 375, 396, 396, 396, 604, 621, 676, 676, 681, 811], "frequencies_at_zone_boundary_cm-1": {"X": [-80, 92, 95, 95, 100, 100, 119, 119, 140, 155, 221, 221, 269, 269, 302, 319, 319, 321, 335, 335, 396, 396, 425, 442, 614, 676, 676, 692, 726, 774], "L": [88, 89, 100, 102, 103, 116, 126, 126, 128, 129, 131, 166, 226, 293, 299, 335, 341, 344, 361, 362, 370, 370, 423, 434, 617, 622, 672, 682, 777, 796]}, "dispersion_cm-1": {"(ζ, 0, 0)": {"ζ = 0": [-105, -101, -101, 0, 0, 0, 117, 117, 117, 124, 124, 124, 257, 257, 271, 323, 323, 330, 368, 368, 375, 396, 396, 396, 604, 621, 676, 676, 681, 811], "ζ = 1/2*": [-86, 68, 71, 108, 108, 109, 113, 114, 117, 126, 126, 156, 268, 277, 279, 328, 330, 333, 349, 354, 389, 405, 408, 412, 622, 632, 677, 682, 712, 811], "ζ = 1": [-74, 93, 94, 95, 100, 105, 119, 120, 144, 162, 221, 221, 275, 283, 295, 317, 323, 327, 328, 335, 397, 403, 425, 437, 631, 677, 681, 689, 738, 780]}, "(ζ, ζ, 0)": {"ζ = 0": [-105, -101, -101, 0, 0, 0, 117, 117, 117, 124, 124, 124, 257, 257, 271, 323, 323, 330, 368, 368, 375, 396, 396, 396, 604, 621, 676, 676, 681, 811], "ζ = 1/2*": [86, 87, 99, 106, 113, 114, 120, 122, 127, 132, 137, 157, 243, 286, 300, 330, 334, 340, 355, 359, 375, 383, 413, 439, 619, 637, 671, 685, 747, 802], "ζ = 1": [-80, 92, 95, 95, 100, 100, 119, 119, 140, 155, 221, 221, 269, 269, 302, 319, 319, 321, 335, 335, 396, 396, 425, 442, 614, 676, 676, 692, 726, 774]}, "(ζ, ζ, ζ)": {"ζ = 0": [-105, -101, -101, 0, 0, 0, 117, 117, 117, 124, 124, 124, 257, 257, 271, 323, 323, 330, 368, 368, 375, 396, 396, 396, 604, 621, 676, 676, 681, 811], "ζ = 1/4*": [-17, 45, 52, 61, 62, 102, 112, 115, 115, 125, 126, 138, 247, 280, 283, 334, 337, 349, 353, 357, 374, 392, 393, 423, 610, 622, 675, 681, 716, 814], "ζ = 1/2": [88, 89, 100, 102, 103, 116, 126, 126, 128, 129, 131, 166, 226, 293, 299, 335, 341, 344, 361, 362, 370, 370, 423, 434, 617, 622, 672, 682, 777, 796]}}, "density_of_states": {"bin_width_cm-1": 50, "percent_of_modes": [1, 11, 22, 5, 2, 9, 13, 11, 6, 0, 0, 0, 6, 8, 2, 4, 1], "percent_imaginary": 1.3}, "mean_frequency_cm-1": null, "zero_point_energy_meV_per_atom": null, "vibrational_entropy_J_per_K_mol_atoms": null, "isochoric_heat_capacity_J_per_K_mol_atoms": null}, "structure": {"cell": {"a": 7.882}, "sites": [["Sr", "8c", 0.25, 0.25, 0.25], ["Mg", "4a", 0, 0, 0], ["Ir", "4b", 0.5, 0.5, 0.5], ["O", "24e", 0.2569, 0, 0]], "relaxed_in": "r²SCAN", "starting_structure": "a calculated one from the Materials Project"}, "ground_state": {"method": "r²SCAN", "program": "our DFT code", "energy_above_hull_meV_per_atom": 0, "magnetic_order": "antiferromagnetic"}, "notes_on_the_results": {"notes": ["For the interpolation, each force constant is shared among its pair's periodic images, with weights that fall as the seventh power of their distance, and the shares are then adjusted to meet Born and Huang's conditions of rotational invariance and zero stress. That leaves the modes at the superlattice's own wavevectors as they were calculated.", "With so small a gap the electrons are smeared by 0.15 eV, as a metal's are, which can put some of them across it.", "The band gap in r²SCAN is too small for Born charges, so the LO–TO splitting is left out near Γ, and the top of each band of modes may be too low. So may the highest frequency, and any gap between the bands may be too wide or not be real.", "There are imaginary modes at 3 of the 4 wavevectors that were calculated. The lowest calculated mode is 105i cm⁻¹ at Γ. It has 100% of its kinetic energy on O. O moves furthest. So the crystal would distort at 0 K, unless zero-point motion prevents it. Heat can make such a structure stable, which harmonic phonons can't show.", "The sums over the modes don't count as values, since they need every mode to be real. With every imaginary mode, which is 1.3% of all, taken as a real one of the same size, the sums over the zone give a mean frequency of 323 cm⁻¹, a zero-point energy of 60.1 meV per atom, and at 298 K an entropy of 23.3 and a heat capacity of 19.8 J/(K·mol of atoms). The lowest gap in the spectrum runs from 302 to 317 cm⁻¹.", "The forces are those of its calculated antiferromagnetic order at 0 K.", "The dispersion's lines are in the reciprocal axes of the conventional cell, and run from Γ up to the wave that doubles the primitive cell. A point with * is interpolated, which is least sure for the lowest branches, and can make a real mode imaginary, or an imaginary one real. The moments make some equivalent directions unlike. Each line is only one of those, and its indices don't say which. Without the LO–TO splitting, its longitudinal modes may be too low at ζ = 0, and any interpolated point is less sure.", "The remaining notes are on the crystal's structure and ground state.", "Without a U, the gap in r²SCAN of a compound with moments on an open d shell can be several times too narrow."]}, "run_times": {"this_property": ["Our DFT code, r²SCAN single point, 30 runs (spin-polarised): from 22 s (20 atoms, 500 k-points) to 2.5 min (40 atoms, 250 k-points) on 16 vCPUs (AMD EPYC), summing to 47 min.", "phonopy, phonon spectrum and thermal properties from given force constants (10 atoms): 2 s on 4 vCPUs (AMD EPYC).", "phonopy, phonon spectrum and thermal properties from given force constants (10 atoms): 3 s on 1 vCPU (Intel Xeon).", "phonopy, phonon density of states from given force constants (10 atoms): 1 s on 1 vCPU (Intel Xeon).", "phonopy, phonon dispersion from given force constants (10 atoms): 1 s on 1 vCPU (Intel Xeon).", "Together these used 12 vCPU-hours."]}}